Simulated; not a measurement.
{"formula": "BaNi3Si2", "space_group": "P6_3/mmc", "property": "plasma frequency and Fermi velocity", "method": {"name": "r²SCAN", "program": "The DFT code and BoltzTraP2 26.3.1", "known_error": "In our tests on 28 metals, its plasma frequencies missed the measured ones by 13% in the median and were mostly too high, most of all in the magnets Fe and FeSn, at 1.7 and 2.6 times the measured."}, "notes": ["BoltzTraP2 interpolated the bands from 224 irreducible k-points. The sums over the Fermi surface are at 300 K, without spin–orbit coupling. The plasma frequency is Drude's, unscreened. All electrons are taken to have one mean free path λ, which isn't calculated. Correlations that make electrons heavier are left out."], "values": {"plasma_frequency_eV": 4.75, "rms_fermi_velocity_1e5_m_per_s": 4.93, "resistivity_times_mean_free_path_1e-16_ohm_m2": 12.4, "lowest_plasma_frequency_eV": 1.4, "highest_plasma_frequency_eV": 5.74, "resistivity_times_mean_free_path_along_best_axis_1e-16_ohm_m2": 8.76, "resistivity_times_mean_free_path_along_worst_axis_1e-16_ohm_m2": 74.9}, "structure": {"cell": {"a": 3.948, "c": 14.931}, "sites": [["Ba", "2b", 0, 0, 0.25], ["Ni", "2a", 0, 0, 0], ["Ni", "4f", "1/3", "2/3", 0.0733], ["Si", "4f", "1/3", "2/3", 0.5806]], "relaxed_in": "r²SCAN", "starting_structure": "a calculated one from the Alexandria database"}, "ground_state": {"method": "r²SCAN", "program": "dft", "energy_above_hull_meV_per_atom": 41, "magnetic_order": "none"}, "notes_on_the_results": {"notes": ["The plasma frequency is 5.74 eV in the ab plane and 1.40 along c, with a root mean square of 4.75. On their own k-mesh, these sums have 0.60 states per eV and atom at the Fermi level.", "The resistivity times λ is 8.76 × 10⁻¹⁶ Ω m² in the ab plane and 74.9 along c, with a harmonic mean of 12.4."]}, "run_times": {"this_property": ["r²SCAN single point with band energies (12 atoms, 300 k-points, bands at 57 k-points): 20 s on 4 vCPUs (AMD EPYC).", "r²SCAN single point with band energies, 4 runs (12 atoms, 300 k-points): from 9 s (bands at 99 k-points) to 19 s (bands at 320 k-points) on 16 vCPUs (AMD EPYC), summing to 55 s.", "BoltzTraP2, band interpolation and Boltzmann transport, 3 runs (12 atoms, 8 bands): from 6 s (57 irreducible k-points) to 6 s (224 irreducible k-points) on 4 vCPUs (AMD EPYC), summing to 18 s.", "Together these used 17 vCPU-minutes."]}}